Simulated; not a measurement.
{"formula": "CsCoScF6", "space_group": "C2/m", "property": "magnetic ground state among collinear orders", "method": {"name": "r²SCAN+U (U = 2.3 eV on Co)", "program": "dft", "known_error": "On oxides and halides with a U in our tests, it told rightly whether a magnet has a net moment or is an antiferromagnet in 158 of 184, missed measured ordered moments by 0.3 μB on average, and gave an order to 10 of 11 that really have none. Its competing phases and elements may have used any of our builds. Put on one zero, their energies agreed within 0.13 meV per atom in nine of ten, but about one magnetic run in fifty ended in another state."}, "notes": ["The moments are spins alone, and a site's is that within a sphere whose radius is about 0.4 of its atom's shortest bond.", "In our tests on five chlorides and bromides, the gap in r²SCAN with a U was up to 1.5 eV too narrow. We have tested no fluoride, whose gap may be several eV too narrow.", "With a U, an order of the d orbitals can distort a crystal far more than it really does."], "caution": "Some of these results are doubtful; see the notes after them.", "structure": {"cell": {"a": 13.161, "b": 7.429, "c": 7.626, "beta": 125.36}, "sites": [["Cs", "4i", 0.3988, 0, 0.6525], ["Co", "4e", 0.25, 0.25, 0], ["Sc", "2a", 0, 0, 0], ["Sc", "2c", 0, 0, 0.5], ["F", "4i", 0.0683, 0, 0.3183], ["F", "4i", 0.3165, 0, 0.0603], ["F", "8j", 0.121, 0.1952, 0.0634], ["F", "8j", 0.1207, 0.1956, 0.6789]], "relaxed_in": "r²SCAN+U (U = 2.3 eV on Co)", "starting_structure": "a calculated one from the Alexandria database"}, "values": {"magnetic_order": "antiferromagnetic", "kind_of_order_is_decided_in_this_method": true, "net_moment_μB_per_formula_unit": 0.0, "site_moments_μB": {"Co": [2.62, -2.62]}, "list_of_orders": [{"order": "spins opposed in all of the Co–Co pairs at 3.71 Å and none at 6.58 Å", "energy_meV_per_magnetic_atom": -4.8}, {"order": "spins opposed in all of the Co–Co pairs at 3.71 Å and half at 6.58 Å", "energy_meV_per_magnetic_atom": -4.8}, {"order": "the ground state's order (spins opposed in all of the Co–Co pairs at 3.71 Å and all at 6.58 Å)", "energy_meV_per_magnetic_atom": -4.7}, {"order": "spins opposed in half of the Co–Co pairs at 3.71 Å and half at 6.58 Å", "energy_meV_per_magnetic_atom": -2.4}, {"order": "parallel spins", "energy_meV_per_magnetic_atom": 0}]}, "ground_state": {"method": "r²SCAN+U", "program": "dft", "energy_above_hull_meV_per_atom": 0}, "notes_on_the_results": {"notes": ["By their coarse meshes of k-points, the list's energies can be several meV off.", "The crystal's relaxation began in space group Imma with 18 atoms in the primitive cell, and didn't keep that symmetry.", "Spins are opposed in all of the Co–Co pairs at 3.71 Å. The spins form alternating (110) layers, 3.1 Å apart.", "This is the lowest state found from ten collinear starts. The list's distances and energies, per Co, are from rougher runs with fewer k-points, on the structure relaxed from parallel spins. With the two compared states relaxed and with the full k-points, this state lies 4.8 meV per Co below parallel spins. The order that is lowest in the list has no final run to set against this one, so the pattern of the opposed spins is in doubt. The list leaves out further states, from −0.3 up.", "The electrons with a U may settle in several states, and this is the lowest that a search found in this cell. The orbitals with a U have less symmetry than the starting structure, and the atoms were free to follow."]}}